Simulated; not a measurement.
{"formula": "ScAsO4", "space_group": "I4_1/amd", "property": "point defect", "of": {"defect": "Zr on Sc's site"}, "method": {"name": "r²SCAN supercell at one k-point, searched from several starting structures in PBEsol, corrected for its size, and set against HSE06's band edges", "program": "VASP 6.6.1, with our DFT code for the band edges and the permittivity, and pydefect 0.10.1 for the correction", "known_error": "Twenty donors' levels were 0.15 eV from measured ones on average, but the seven deeper than 0.1 eV were 0.4 off and the worst 1.4; formation energies were 0.5 eV off for Schottky and Frenkel pairs, nearly all in halides, and a like calculation of neutral oxygen vacancies was 0.8 eV off."}, "notes": ["Charges from +1 to −1 were calculated, in a supercell of 72 atoms whose images lie 9.5 Å apart. There, at one mean-value k-point, away from Γ, VASP relaxed eleven defect structures with PBEsol, and then, with r²SCAN, the best at each charge that the defect held. A relaxation stops, often at its first step in the second functional, once it is predicted to gain under 4 meV more in the first or 8 meV in the second, and that gain is counted. One that runs out of steps may have up to 50 meV left. The size correction (after Kumagai and Oba) uses a static permittivity of 11.9 to 14.4 by axis.", "Where Zr has a partly filled d or f shell, its levels are less sure, since r²SCAN misplaces such a shell.", "Each charge's spin was chosen at a k-point that splits degenerate levels, and in PBEsol unless another came close there, so a higher one may be the true one. Only the nearest neighbours are listed, so longer bonds may be left out. HSE06 often makes so wide a gap too narrow, by a few tenths of an eV or, in the widest, by over 2 eV, so levels may lie further from one edge or both than is given, and one just inside the true gap may be missed. The edges' error also passes into the formation energies of charged states, and of those with a shallow or localised carrier.", "The remaining notes are on the crystal's structure and ground state.", "The gap in r²SCAN is typically 20 to 30% too narrow, by our tests."], "caution": "Some of these results are doubtful; see the notes after them.", "values": {"host_band_gap_eV": 6.0, "stable_charges": [1], "further_charges_may_be_stable": true, "transition_levels": [], "formation_energy_with_fermi_level_at_valence_band_top_eV": {"+1": -3.28}, "formation_energy_with_fermi_level_in_mid_gap_eV": -0.28, "growth_for_these_energies": {"favours_the_defect": "most", "chemical_potentials_from_elements_at_0_K_eV": {"Zr": -8.01, "Sc": -7.65}, "in_equilibrium_with": ["solid As₂O₃ from the Materials Project", "solid ZrO₂ from the Materials Project", "solid Zr₂O(AsO₄)₂ (structure by analogy)"]}}, "structure": {"origin_choice": 2, "cell": {"a": 6.725, "c": 6.119}, "sites": [["Sc", "4a", 0, 0.75, 0.125], ["As", "4b", 0, 0.25, 0.375], ["O", "16h", 0, 0.0631, 0.1918]], "relaxed_in": "r²SCAN", "starting_structure": "a calculated one from the Materials Project"}, "ground_state": {"method": "r²SCAN", "program": "our DFT code", "energy_above_hull_meV_per_atom": 0, "magnetic_order": "none"}, "notes_on_the_results": {"notes": ["Aligned by the mean electrostatic potential, HSE06's valence-band top lies 0.81 eV below r²SCAN's, and its conduction-band bottom 0.51 eV above r²SCAN's, whose gap is 4.69 eV with the supercell's settings. Unless it is said below, a deep level stays put while those edges move, so its depth changes by that edge's shift.", "At a charge of +1, it has 8 O at 2.13 to 2.28 Å, where Sc had 8 O at 2.15 to 2.31 Å. At a charge of −1, it has 8 O at 1.99 to 2.37 Å, where Sc had 8 O at 2.15 to 2.31 Å.", "The following capture's numbers are only for information, and aren't settled, since the energy of one of its two charges isn't. At a charge of 0 the defect can capture a hole from the valence-band top, which frees 4.70 eV. The atoms then move, by 3.2 amu^½ Å in mass-weighted distance, and give 2.12 eV to phonons, so the emission peaks at 2.57 eV. Of that relaxation, 0.35 eV is the correction for the cell's size, mostly for the ions' polarisation beyond it. The motion and its forces are only those within the cell. By the forces that set off that motion, the phonons' mean energy is 59 meV, and so the Huang–Rhys factor is 36. That makes the band 0.83 eV wide at half its height in the cold, and 0.92 eV at 300 K. The two states' parabolas cross 0.78 eV up, which is the classical barrier to capture without light. Any error in HSE06's gap passes into these energies. This capture is at the level (+1/0), 4.70 eV above the valence-band top and 1.30 eV below the conduction-band bottom. That isn't among the levels above, since the state at a charge of 0 misses being stable by 0.06 eV where it comes nearest. In that state the electron traps itself. 29% of its orbital is on one As, with 53% in all on three O nearby. The As's 4 bonds to O, of 1.69 Å, lengthen by between 0.06 and 0.18 Å. The As moves 0.28 Å relative to those neighbours.", "At a charge of −1, but for the move of the conduction-band bottom to HSE06's, electrons are bound hardly more deeply than in the perfect crystal, if at all, and may lie on the host. So that charge isn't counted. Whether a charge more negative than +1 is stable isn't known, since that turns on an energy that this method can't give.", "These numbers aren't settled, and are only for information. With the Fermi level at the valence-band top, the formation energy came out at 1.42 eV at a charge of 0 and 6.00 eV at −1. Counted from the valence-band top, the runs put the level (+1/−1) at 4.64 eV.", "O₂ is taken as no richer than at 1000 K and 1 bar, and all else is at 0 K. With the Fermi level less than 3.28 eV above the valence-band top its energy is below zero, so it would form until it had pushed the Fermi level back."]}, "run_times": {"this_property": ["Our DFT code, r²SCAN single point (12 atoms, 4×4×4 k-mesh): 9 s on 4 vCPUs (Intel Xeon Platinum 8488C).", "Our DFT code, HSE06 single point with band energies (12 atoms, 32 k-points, bands at 1 k-point): 15 s on 16 vCPUs (AMD EPYC).", "Our DFT code, r²SCAN single point with band energies (12 atoms, 5×5×5 k-mesh, bands at 4 k-points): 7 s on 4 vCPUs (AMD EPYC).", "Our DFT code, r²SCAN DFPT Γ-point phonons, permittivity and Born charges with their ground state (12 atoms, 4×4×4 k-mesh, further k-points of its own for the field's response): 42 s on 4 vCPUs (Intel Xeon 6975P-C).", "pydefect, finite-size charge corrections, 18 runs: 2 to 3 s each on 4 vCPUs (Intel Xeon), summing to 37 s.", "Its runs, timed or not, include those on the perfect crystal, and any on an element, but not those behind its hull of competing phases."]}}